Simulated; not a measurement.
{"formula": "Ag4ZnIn", "space_group": "C2/m", "property": "optical response and colour of a metal", "method": {"name": "r²SCAN", "program": "dft", "known_error": "In our tests on 21 metals, its reflectance near 633 nm missed the measured one by 4 percentage points in the median, but by 19 to 28 in copper, TiN and AuAl₂, and in an earlier test by 38 in VN."}, "notes": ["The spectrum is that of independent particles, without local fields or spin–orbit coupling. The free electrons' damping isn't calculated, but taken as 0.1 eV. The transitions between bands are smeared by 0.1 eV, and their lifetimes, which would smooth peaks and dips, are left out.", "A reflectance is a flat surface's at normal incidence, and the colour is that of its mirror reflection in daylight. They and ε are means over polarisations. The film is free-standing and has that mean ε, and the sunlight is AM1.5G. The sphere is far smaller than the wavelength, and a value for a range is a mean over photon energy.", "r²SCAN puts the filled d bands of Ag too high, so any transitions from them begin too low, in a true metal by some tenths of an eV.", "The lowest plasmon is taken as the first energy at which ε₁ rises through zero with an ε₂ under 2, or under 5 if that zero is sharp."], "values": {"unscreened_plasma_energy_of_free_electrons_eV": 7.62, "least_unscreened_plasma_energy_over_polarisations_eV": 7.03, "polarisation_of_plasmon_and_onset": "in the direction in which the crystal conducts best", "lowest_plasmon_eV": null, "interband_onset_eV": null, "reflectance_percent": {"450 nm": 66, "550 nm": 65, "633 nm": 78, "650 nm": 80}, "permittivity_at_633_nm": {"ε1": -15, "ε2": 10}, "interband_ε2": {"0.5 eV": 76, "0.75 eV": 37, "1 eV": 26, "1.25 eV": 19, "1.5 eV": 14, "2 eV": 9.5, "3 eV": 8.6, "5 eV": 3.0}, "plasmonic_quality_−ε1/ε2_at_633_nm": 1.4, "colour_CIELAB": {"L*": 86, "a*": 6, "b*": 2, "C*": 7}, "sunlight_absorbed_by_an_opaque_piece_percent": 21, "daylight_through_a_10_nm_film_percent": 31, "width_of_hyperbolic_range_eV": 0.0, "absorption_of_a_small_sphere_in_water_um2_per_um3": {"400 to 700 nm": 18, "700 to 1350 nm": 2.1}, "mean_interband_ε2_from_800_to_2500_nm": 30}, "structure": {"cell": {"a": 9.753, "b": 4.549, "c": 5.762, "beta": 124.52}, "sites": [["Ag", "4i", 0.3184, 0, 0.1775], ["Ag", "4i", 0.3475, 0, 0.703], ["Zn", "2a", 0, 0, 0], ["In", "2c", 0, 0, 0.5]], "relaxed_in": "r²SCAN", "starting_structure": "a calculated one from the Alexandria database"}, "ground_state": {"method": "r²SCAN", "program": "dft", "energy_above_hull_meV_per_atom": 30, "magnetic_order": "none"}, "notes_on_the_results": {"notes": ["The free electrons' plasma energy is 7.62 eV (8.3 along b, 7.5 at 14° from a and 7.0 at 21° from c). The plasmon is given for light polarised in the direction in which the crystal conducts best. That polarisation's ε₁ first rises through zero at 7.37 eV, but with an ε₂ of 2.3 that is too damped to count as a plasmon. With such a loss a zero counts only if its width is under a fifth of its energy, and this one's width is more than that energy. That polarisation has no plasmon up to 22 eV.", "For light polarised in the direction in which the crystal conducts best, the ε₂ of the transitions between bands is already over 1 at 0.3 eV, the lowest energy that is looked at, so no onset is given.", "At 633 nm, depending on the polarisation, the reflectance runs from 74 to 81%, a contrast of 8 points by the unrounded values.", "The absorption of a small sphere of it in water has no strong, clear peak between 0.5 and 5 eV, but rises to 154 μm² per μm³ by 5 eV. The sphere's plasmon needs ε₁ near −3.5 and a small ε₂.", "From 7.38 eV to 7.47 eV, ε₁ is negative for one polarisation and positive for another. But to count as hyperbolic it has to be larger in size than ε₂ in both, and no such range is 0.05 eV wide. Within that stretch it comes nearest at 7.43 eV, where ε is −0.02 + 2.2i at 20° from a and 0.03 + 2.3i along b.", "The remaining notes are on the crystal's structure and ground state.", "The crystal's relaxation began in space group P-1 with 6 atoms in the primitive cell, and ended within 0.03 Å of the higher symmetry of space group C2/m."]}, "run_times": {"this_property": ["r²SCAN single point with independent-particle optics (6 atoms, 616 k-points, 308-point k-mesh for the optics, 84 bands, k·p interpolation between the k-points): 60 s on 16 vCPUs (AMD EPYC)."]}}